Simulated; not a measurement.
{"formula": "BaZrO3", "space_group": "Pm-3m", "property": "an insulator's quasiparticle gap, with spin–orbit coupling", "method": {"name": "G₀W₀ with spin–orbit coupling, starting from the crystal as relaxed in r²SCAN", "program": "dft", "run_in": "G₀W₀ with spin–orbit coupling", "as_run": ["G₀W₀ from r²SCAN, by the DFT code, on the structure that r²SCAN relaxed in the DFT code, with the screening's full dependence on frequency and without phonons. Each band edge is then moved as spin–orbit coupling moves it in r²SCAN."], "by_quantity": ["band gap, least direct gap: G₀W₀ from r²SCAN, plus r²SCAN's shift by spin–orbit coupling"], "in_general": "One step of many-body perturbation theory corrects the band edges, usually r²SCAN's. With elements beyond Ni, each then moves as spin–orbit coupling moves it in r²SCAN. Excitons and phonons are left out. On 23 heavy-atom crystals it missed measured gaps by 0.2 eV on average and 0.9 at worst, mostly too wide. Beyond those, CsF's was 0.8 too narrow. Copper's filled d levels make gaps about 1 eV too narrow, probably partly because our basis is incomplete. The DFT code calculates the quasiparticle levels, and r²SCAN's with and without the coupling. Our own scripts extrapolate the first in plane waves and k-points, interpolate them onto the crystal's denser bands, and add the coupling's effect.", "caveats": ["No parameter was fitted to measurement, but r²SCAN is G₀W₀'s usual start here because it came nearest to measured gaps in tests, which may have included this crystal."]}, "notes": ["G₀W₀ from r²SCAN, by the DFT code, on the structure that r²SCAN relaxed in the DFT code, with the screening's full dependence on frequency and without phonons. Each band edge is then moved as spin–orbit coupling moves it in r²SCAN."], "structure": {"cell": {"a": 4.205}, "sites": [["Ba", "1a", 0, 0, 0], ["Zr", "1b", 0.5, 0.5, 0.5], ["O", "3c", 0, 0.5, 0.5]], "relaxed_in": "r²SCAN", "starting_structure": "a measured one from the Crystallography Open Database"}, "values": {"band_gap_by_G₀W₀_plus_r²SCAN's_shift_by_spin–orbit_coupling_in_eV": 5.13, "least_direct_gap_by_G₀W₀_plus_r²SCAN's_shift_by_spin–orbit_coupling_in_eV": 5.41, "excess_of_the_least_direct_gap_over_the_band_gap_by_G₀W₀_plus_r²SCAN's_shift_by_spin–orbit_coupling_in_eV": 0.28}, "notes_on_the_results": {"notes": ["Band gap in G₀W₀, with spin–orbit coupling: 5.13 eV, indirect, from R to Γ. The least direct gap is 5.41 eV, at Γ. Without the coupling the band gap is 5.16 eV. The steps and the error that follow are of that gap.", "In r²SCAN, G₀W₀'s two edge states lie 3.73 eV apart. With bare exact exchange in place of r²SCAN's exchange and correlation they would lie 13.8 eV apart, so screening takes back 8.6 eV. The quasiparticles' weights Z are 0.76 at the top and 0.82 at the bottom.", "Convergence: 128 k-points, with the screening and the empty bands cut off at 100 eV, give an unconverged 4.75 eV. Extrapolating the mesh, from 32 and 128 points, changes that by +0.01 eV. Extrapolating the basis, by runs with harder PAW files and cutoffs of up to 400 eV on a coarser mesh, and by a remainder that is fitted to higher cutoffs in small cells, changes it by +0.40 eV. The numerical error is about ±0.07 eV, mostly from the basis."], "on_the_method": {"caveats": ["The numerical error is about ±0.07 eV, mostly from the basis."], "uncertainty_of_the_calculation": {"band gap": "0.07 eV"}}}, "run_times": {"this_calculation": ["G₀W₀@r²SCAN quasiparticle energies with their ground state, 6 runs (5 atoms): from 4 s (2×2×2 k-mesh, 189 bands, 100 eV screening cutoff) to 6.0 min (2×2×2 k-mesh, 1,371 bands, 400 eV screening cutoff) on 4 vCPUs (Intel Xeon), summing to 8.8 min.", "r²SCAN single point with band energies (5 atoms, 128 k-points, bands at 10 k-points): 1 s on 4 vCPUs (Intel Xeon).", "r²SCAN+SOC single point with band energies (5 atoms, 128 k-points, with a search for the band edges over many further k-points): 15 s on 16 vCPUs (Intel Xeon).", "Together these used 39 vCPU-minutes."]}}